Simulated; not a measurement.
{"formula": "SrPF", "space_group": "Cmcm", "property": "Bader charges", "method": {"name": "r²SCAN, with Bader's analysis of the density", "program": "our DFT code", "known_error": "In our tests on over 100 crystals, our DFT code's and VASP's mean charges of an element differed by 0.01 e in the median, and by about 0.3 e at most, in perchlorates, where our DFT code's match a calculation with all the electrons."}, "notes": ["A Bader charge is not an oxidation state: in a salt it's usually smaller, and in an alloy it also counts how the atoms share the space.", "Our own script averages the atoms' charges, and gives any maximum of the density on a bond between two like atoms of a non-metal or metalloid to those atoms.", "Electrons between the atoms, as in an electride, count as an atom's unless the density has a maximum there."], "values": {"mean_charges_e": {"Sr": 1.6, "P": -0.74, "F": -0.87}, "mean_basin_volumes_Å3": {"Sr": 17.0, "P": 26.6, "F": 13.9}}, "structure": {"cell": {"a": 4.173, "b": 13.932, "c": 3.961}, "sites": [["Sr", "4c", 0, 0.1488, 0.25], ["P", "4c", 0, 0.4606, 0.25], ["F", "4c", 0, 0.7445, 0.25]], "relaxed_in": "r²SCAN", "starting_structure": "a calculated one from the Alexandria database"}, "ground_state": {"method": "r²SCAN", "program": "our DFT code", "energy_above_hull_meV_per_atom": 26, "magnetic_order": "none"}, "run_times": {"this_property": ["Our DFT code, r²SCAN single point with Bader charges (6 atoms, 792 k-points): 11 s on 4 vCPUs (AMD EPYC)."]}}